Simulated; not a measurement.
{"formula": "C11H5N3O4", "space_group": "P-1", "property": "electric field gradients and quadrupole couplings", "method": {"name": "r²SCAN+rVV10", "program": "dft", "known_error": "In our tests on 74 crystals, 83 quadrupole couplings of various elements lay typically 10% from the measured ones, and within 25% four times in five, though small ones can be far off."}, "notes": ["The gradients are for atoms at rest. Vzz is the tensor's principal value of largest size. A coupling is the size of eQVzz/h, for the isotope's tabulated quadrupole moment Q (Stone, IAEA, INDC(NDS)-0833, 2021). A site's number counts its element's sites in the structure's order.", "Our tests had no ²H, and no ¹⁴N in a molecule. Where water or a CH₃, NH₃ or NH₄ group turns, a measured coupling is an average, and can be far smaller."], "caution": "Some of these results are doubtful; see the notes after them.", "structure": {"cell": {"a": 7.028, "b": 8.338, "c": 9.265, "alpha": 85.69, "beta": 67.25, "gamma": 80.73}, "sites": [["C", "2i", 0.0522, 0.0971, 0.1475], ["C", "2i", 0.0525, 0.2198, 0.0291], ["C", "2i", 0.0614, 0.4245, 0.7748], ["C", "2i", 0.0841, 0.0613, 0.6173], ["C", "2i", 0.1045, 0.9214, 0.7108], ["C", "2i", 0.1274, 0.6074, 0.1095], ["C", "2i", 0.1366, 0.7082, 0.9836], ["C", "2i", 0.1961, 0.4538, 0.2962], ["C", "2i", 0.2405, 0.2565, 0.9103], ["C", "2i", 0.2498, 0.3571, 0.7812], ["C", "2i", 0.2874, 0.8073, 0.6439], ["H", "2i", 0.1881, 0.0051, 0.1222], ["H", "2i", 0.2244, 0.5206, 0.3811], ["H", "2i", 0.2569, 0.3255, 0.2936], ["H", "2i", 0.285, 0.7374, 0.9017], ["H", "2i", 0.3969, 0.3807, 0.6925], ["O", "2i", 0.0255, 0.5272, 0.6669], ["O", "2i", 0.2871, 0.5252, 0.1424], ["O", "2i", 0.4066, 0.8265, 0.2019], ["O", "2i", 0.4451, 0.1627, 0.0513], ["N", "2i", 0.0665, 0.1763, 0.5429], ["N", "2i", 0.4353, 0.7137, 0.5886], ["N", "2i", 0.4392, 0.1928, 0.9204]], "relaxed_in": "r²SCAN+rVV10", "starting_structure": "a measured one from the Crystallography Open Database"}, "values": {"sites": {"C1": {"Vzz_1e21_V_per_m2": 4.19, "asymmetry": 0.36}, "C2": {"Vzz_1e21_V_per_m2": 1.68, "asymmetry": 0.36}, "C3": {"Vzz_1e21_V_per_m2": -3.44, "asymmetry": 0.11}, "C4": {"Vzz_1e21_V_per_m2": -3.19, "asymmetry": 0.05}, "C5": {"Vzz_1e21_V_per_m2": 1.51, "asymmetry": 0.1}, "C6": {"Vzz_1e21_V_per_m2": -3.51, "asymmetry": 0.15}, "C7": {"Vzz_1e21_V_per_m2": 2.04, "asymmetry": 0.44}, "C8": {"Vzz_1e21_V_per_m2": -5.48, "asymmetry": 0.95}, "C9": {"Vzz_1e21_V_per_m2": -2.46, "asymmetry": 0.99}, "C10": {"Vzz_1e21_V_per_m2": 2.25, "asymmetry": 0.54}, "C11": {"Vzz_1e21_V_per_m2": -3.22, "asymmetry": 0.05}, "H1": {"Vzz_1e21_V_per_m2": 2.67, "asymmetry": 0.08, "isotope": "2H", "quadrupole_coupling_size_MHz": 0.184, "highest_NQR_line_MHz": 0.142}, "H2": {"Vzz_1e21_V_per_m2": 2.58, "asymmetry": 0.07, "isotope": "2H", "quadrupole_coupling_size_MHz": 0.179, "highest_NQR_line_MHz": 0.137}, "H3": {"Vzz_1e21_V_per_m2": 2.67, "asymmetry": 0.06, "isotope": "2H", "quadrupole_coupling_size_MHz": 0.184, "highest_NQR_line_MHz": 0.141}, "H4": {"Vzz_1e21_V_per_m2": 2.86, "asymmetry": 0.09, "isotope": "2H", "quadrupole_coupling_size_MHz": 0.198, "highest_NQR_line_MHz": 0.153}, "H5": {"Vzz_1e21_V_per_m2": 2.85, "asymmetry": 0.06, "isotope": "2H", "quadrupole_coupling_size_MHz": 0.197, "highest_NQR_line_MHz": 0.151}, "O1": {"Vzz_1e21_V_per_m2": 16.3, "asymmetry": 0.77, "isotope": "17O", "quadrupole_coupling_size_MHz": 10.1, "highest_NQR_line_MHz": 2.76}, "O2": {"Vzz_1e21_V_per_m2": 16.3, "asymmetry": 0.82, "isotope": "17O", "quadrupole_coupling_size_MHz": 10.1, "highest_NQR_line_MHz": 2.75}, "O3": {"Vzz_1e21_V_per_m2": -22.0, "asymmetry": 0.68, "isotope": "17O", "quadrupole_coupling_size_MHz": 13.6, "highest_NQR_line_MHz": 3.8}, "O4": {"Vzz_1e21_V_per_m2": -21.8, "asymmetry": 0.74, "isotope": "17O", "quadrupole_coupling_size_MHz": 13.5, "highest_NQR_line_MHz": 3.72}, "N1": {"Vzz_1e21_V_per_m2": -8.03, "asymmetry": 0.24, "Vzz_axis": "towards a neighbouring C", "isotope": "14N", "quadrupole_coupling_size_MHz": 3.97, "highest_NQR_line_MHz": 3.22}, "N2": {"Vzz_1e21_V_per_m2": -8.24, "asymmetry": 0.17, "Vzz_axis": "towards a neighbouring C", "isotope": "14N", "quadrupole_coupling_size_MHz": 4.07, "highest_NQR_line_MHz": 3.22}, "N3": {"Vzz_1e21_V_per_m2": -2.06, "asymmetry": 0.45, "Vzz_axis": "at 60° to its shortest bond (to O)", "isotope": "14N", "quadrupole_coupling_size_MHz": 1.02, "highest_NQR_line_MHz": 0.877}}}, "ground_state": {"method": "r²SCAN+rVV10", "program": "dft", "energy_above_hull_meV_per_atom": 509, "magnetic_order": "none"}, "notes_on_the_results": {"notes": ["By Löwdin's projections, N1's p orbital along the axis of Vzz holds 1.49 electrons, and the two across it 1.10 each on average; N2's p orbital along the axis of Vzz holds 1.49 electrons, and the two across it 1.09 each on average; N3's p orbital along the axis of Vzz holds 1.13 electrons, and the two across it 1.06 each on average. These counts move charge from anions to cations, so they compare only between sites with like neighbours, and to about 0.03 electron. In our tests such counts followed large changes of a gradient, but not always those of about 10%.", "Where the asymmetry is near 1, Vzz's sign and axis say little.", "The remaining notes are on the crystal's structure and ground state.", "Its volume ends 6% smaller and its cell's b ends 6% shorter than in the measured structure from which it began. The calculation leaves out thermal and zero-point expansion.", "In our tests on crystals of molecules, so narrow a gap in r²SCAN+rVV10 was typically 25 to 40% narrower than HSE06's, which may itself be too narrow."]}, "run_times": {"this_property": ["r²SCAN+rVV10 single point with electric field gradients (46 atoms, 90 k-points): 27 s on 16 vCPUs (Intel Xeon).", "r²SCAN+rVV10 single point (46 atoms, 90 k-points): 45 s on 16 vCPUs (Intel Xeon).", "Together these used 19 vCPU-minutes."]}}